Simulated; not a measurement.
{"formula": "RuIrGaGe", "space_group": "F-43m", "property": "relaxed structure and formation energy", "method": {"name": "r²SCAN", "program": "our DFT code", "known_error": "On alloys and other crystals with few anions or none in our tests, it missed measured formation enthalpies by 0.05 eV per atom and volumes by 1.5% on average. Its competing phases and elements may have used any of our builds. Put on one zero, their energies agreed within 0.13 meV per atom in nine of ten, but about one magnetic run in fifty ended in another state."}, "notes": ["A learned potential took the relaxation's first steps, and DFT finished it. No distortion of lower symmetry was looked for, except any that an order of spins or orbitals brings, so the crystal may be unstable against one.", "The values with spin–orbit coupling rest on a further run, with no atom moved. All the others leave it out. In our tests on six compounds, our DFT code and VASP differed by 0.01 eV per atom on average in the coupling's effect on the formation energy.", "The hull is built from a list of measured and predicted phases of these elements, in the same method. Most of those were relaxed by a learned potential and then loosely by DFT, which in a few left the potential's cell as it was.", "In our tests the cohesive energies of 22 transition metals missed by 0.4 eV per atom on average, and a compound carries its elements' errors in proportion.", "The states at the Fermi level are averaged over about 0.1 eV.", "Our list of phases has no other structure of this formula, so none was compared."], "structure": {"cell": {"a": 6.039}, "sites": [["Ru", "4a", 0, 0, 0], ["Ir", "4b", 0.5, 0.5, 0.5], ["Ga", "4c", 0.25, 0.25, 0.25], ["Ge", "4d", 0.75, 0.75, 0.75]], "relaxed_in": "r²SCAN", "before_relaxation": {"source": "a calculated one from the Alexandria database", "space_group": "F-43m", "cell": {"a": 6.1}, "sites": [["Ru", "4a", 0, 0, 0], ["Ir", "4b", 0.5, 0.5, 0.5], ["Ga", "4c", 0.25, 0.25, 0.25], ["Ge", "4d", 0.75, 0.75, 0.75]]}}, "values": {"formation_energy_eV_per_atom": -0.301, "energy_above_hull_meV_per_atom": 82, "cohesive_energy_eV_per_atom": 5.34, "band_gap_eV": 0.0, "states_at_fermi_level_per_eV_per_atom": 0.12, "unenhanced_sommerfeld_coefficient_mJ_per_K2_per_mol_of_atoms": 0.28, "density_g_per_cm3": 13.14, "volume_Å3_per_atom": 13.77, "magnetic_order": "none", "formation_energy_with_spin_orbit_eV_per_atom": -0.287, "band_gap_with_spin_orbit_eV": 0.0, "states_at_fermi_level_with_spin_orbit_per_eV_per_atom": 0.12, "dimensions_of_bonding": 3, "is_polar": false, "nearest_neighbours_Å": {"Ir–Ga": 2.61, "Ru–Ga": 2.61, "Ru–Ge": 2.61}, "neighbours": {"Ru": "4 Ga at 2.61 Å, 4 Ge at 2.61 Å and 6 Ir at 3.02 Å", "Ir": "4 Ga at 2.61 Å, 4 Ge at 2.61 Å and 6 Ru at 3.02 Å", "Ga": "4 Ru at 2.61 Å, 4 Ir at 2.61 Å and 6 Ge at 3.02 Å", "Ge": "4 Ru at 2.61 Å, 4 Ir at 2.61 Å and 6 Ga at 3.02 Å"}, "lowest_mixture_of_other_formulas": [{"formula": "RuIrGa2", "space_group": "Fm-3m", "share_of_atoms": 0.5, "formation_energy_eV_per_atom": -0.46, "structure_is_from": "the Materials Project"}, {"formula": "IrGe", "space_group": "Pnma", "share_of_atoms": 0.227, "formation_energy_eV_per_atom": -0.335, "structure_is_from": "the Materials Project"}, {"formula": "Ru2Ge3", "space_group": "Pbcn", "share_of_atoms": 0.227, "formation_energy_eV_per_atom": -0.326, "structure_is_from": "the Materials Project"}, {"formula": "Ru3Ir", "space_group": "P6_3/mmc", "share_of_atoms": 0.045, "formation_energy_eV_per_atom": -0.058, "structure_is_from": "the Materials Project"}], "energy_above_that_mixture_meV_per_atom": 82}, "notes_on_the_results": {"notes": ["The formation energy is relative to hcp Ru, fcc Ir, α-Ga and diamond Ge.", "No lower state came from starting with parallel spins.", "Its electrons could fill whole bands, but these overlap the next by at least 0.70 eV."]}, "run_times": {"relaxation_and_ground_state": ["The learned potential PET-MAD, first guess at the structure, which DFT may not use (4 atoms): 10 s on 4 vCPUs (AMD EPYC).", "Our DFT code, r²SCAN single point, 4 runs (4 atoms): from 5 s (6×6×6 k-mesh, spin-polarised) to 12 s (8×8×8 k-mesh, spin-polarised, light settings) on 4 vCPUs, summing to 29 s.", "Our DFT code, r²SCAN relaxation, 2 runs (4 atoms, 4 steps): 10 s (9×9×9 k-mesh) and 16 s (16×16×16 k-mesh) on 4 vCPUs.", "Our DFT code, r²SCAN single point with band energies (4 atoms, 9×9×9 k-mesh, bands at 132 k-points): 9 s on 4 vCPUs (AMD EPYC).", "Our DFT code, r²SCAN single point with density of states (4 atoms, 14×14×14 k-mesh): 10 s on 4 vCPUs (AMD EPYC).", "Our DFT code, r²SCAN+SOC single point with density of states (4 atoms, 14×14×14 k-mesh): 11 s on 16 vCPUs (AMD EPYC).", "Together these used 8.5 vCPU-minutes."]}}